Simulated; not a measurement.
{"material": "amorphous SiO₂/largely crystalline HfO₂ with an oxide layer of 50% Mg and 50% U", "family": "dipole layers between amorphous silica and largely crystalline hafnia", "design": {"dopant": "U", "codopant": "Mg", "share": 50}, "added_cations_1e14_per_cm2": {"Mg": 3.63, "U": 3.63}, "method": "Learned potentials made this structure. NEP89 quenched the two films, and PET-MAD relaxed them, and then, with every mass set to 25 u, melted the middle of the stack at 5000 K, held it at 3200 K for 4.5 ps, cooled it to 1400 K in 9 ps and then to 100 K, and relaxed it. r²SCAN at 500 eV (PAW, Γ point, dipole correction) then relaxed it for up to 12 steps, towards 0.12 eV/Å. Atoms tagged 0 stayed where the potentials put them, and those tagged 2 moved as one body. The undoped stacks' and crystalline oxides' values were calculated beforehand in the DFT code, with the same PAW files. A threshold shift is the vacuum step of a blank, which is the same stack with a layer of HfO₂, less this stack's.", "check_against_measurements": "This method missed its check: for six elements, differences between mean shifts were 0.32 V off, where 0.25 was allowed and predicting no change gives 0.44. That supports a large change's direction, and not its size. The other quantities are unchecked. No measured shift was compared for U.", "limits": "There is no silicon channel, gate metal or fixed charge, and the layer was put at the interface by hand. The potentials have no explicit long-range electrostatics. PET-MAD's energies favour large dipoles more than r²SCAN's do, so it probably exaggerates differences between layers. The slab's free faces can set its gap. The melt's height is fixed by an assumed volume for each oxide, which the added thickness mostly repeats.", "note": "This is one small glass. Its step scatters from glass to glass by 0.6 to 1.2 V, depending on the layer, so only the mean of many is a prediction. A state's shares are as the DFT code divides it among the atoms, and another division would give other shares.", "zero_of_the_shifts": "The blank only adds HfO₂ to HfO₂, which should shift nothing, yet its vacuum step lies 0.26 ± 0.05 V from that of the stack with no layer, for an unknown cause. So the zero of these shifts is unsure by about that much, and those from the blank were mostly more negative than the measured ones.", "threshold_shift_of_all_cells_V": {"mean": -0.366, "standard_error": 0.068, "cells": 126, "mean_from_the_stack_with_no_layer": -0.092}, "r2SCAN": {"vacuum_step_hafnia_less_silica_eV": -1.573, "slab_gap_eV": 1.414, "highest_filled_state_shares": {"O": 0.94, "Si": 0.0, "Hf": 0.04, "U": 0.01, "Mg": 0.0}, "lowest_empty_state_shares": {"O": 0.11, "Si": 0.0, "Hf": 0.01, "U": 0.88, "Mg": 0.0}, "threshold_shift_V": 0.283, "largest_force_left_eV_per_angstrom": 0.055, "dopants": {"Mg": {"effective_coordination_number": 3.88, "oxygen_bond_angstrom": 2.012, "share_of_its_oxygens_on_Si": 0.31, "share_of_its_oxygens_on_Hf": 0.44}, "U": {"effective_coordination_number": 4.52, "oxygen_bond_angstrom": 2.028, "share_of_its_oxygens_on_Si": 0.24, "share_of_its_oxygens_on_Hf": 0.41}}, "Si_O_Si_bridges": 43, "oxygens_on_one_Si": 10, "O_O_bonds": 0}, "structure_from_the_learned_potentials": {"cell_angstrom": [10.5, 10.5, 29.0], "elements": "O Si O Si O O O Si Si Si Si O O O O O O O Si O O O O O O O O Si Si O O O Si Si Si Si O O O O O Si O Si Si O O Si O O O Si Si Si O O Si O O O O O O O O O O Si Si O O Si O O O Hf Hf O O O O Hf Hf O O Hf O O O Hf Hf O Hf O O O O O O Hf Hf Hf O Hf Hf O O O O O O O O O Hf Hf Hf O O O O Hf Hf O O O Hf O O Hf O Hf Hf O Hf O O O O Hf O O O O O O O U O O Mg U O O Mg O Mg O O Mg O U U O O O O O", "tags": "000111001000100001110011001000101100001100001110000111111100111110111110122111221122221221111121112222111211111111122221222222111121212122122222111111111111111111111111", "positions_angstrom": [[5.39, 8.342, 5.711], [2.246, 3.444, 5.795], [2.34, 6.485, 7.779], [2.168, 8.732, 11.506], [9.265, 5.18, 10.623], [5.626, 6.689, 12.388], [1.194, 2.421, 5.077], [0.856, 8.887, 6.293], [8.031, 4.408, 9.905], [4.861, 2.137, 6.409], [2.404, 6.354, 6.15], [0.125, 1.775, 7.402], [9.617, 9.271, 10.326], [1.341, 10.381, 5.856], [5.27, 7.155, 8.026], [6.27, 3.005, 6.421], [5.158, 4.375, 8.27], [3.394, 3.498, 9.975], [1.18, 1.259, 11.179], [8.746, 4.499, 15.431], [3.773, 2.955, 5.502], [7.704, 4.504, 8.305], [7.412, 0.249, 10.069], [3.772, 4.207, 12.458], [3.962, 6.274, 5.781], [1.108, 8.76, 7.891], [2.38, 8.074, 10.038], [6.443, 4.4, 7.274], [5.823, 9.786, 6.324], [7.312, 9.922, 5.736], [5.94, 9.124, 12.951], [1.628, 7.661, 5.555], [8.855, 5.91, 14.664], [6.784, 5.541, 12.339], [0.986, 2.712, 8.382], [5.941, 8.342, 8.882], [6.418, 5.698, 6.282], [5.719, 9.681, 7.953], [1.903, 10.327, 11.369], [1.032, 8.101, 12.46], [4.353, 1.982, 7.96], [0.433, 1.247, 5.899], [5.031, 0.62, 5.851], [8.786, 10.09, 6.288], [9.076, 1.072, 13.023], [5.284, 8.44, 10.354], [3.551, 8.388, 12.29], [1.553, 7.498, 8.792], [9.752, 8.802, 6.025], [9.444, 0.815, 5.436], [1.853, 4.984, 5.46], [2.668, 3.753, 11.409], [0.274, 5.136, 10.066], [5.122, 8.185, 11.937], [10.182, 1.274, 11.825], [4.756, 1.795, 14.185], [7.198, 1.711, 10.678], [5.741, 2.329, 10.216], [0.121, 3.906, 9.029], [8.699, 10.322, 7.904], [7.54, 8.267, 9.094], [6.839, 5.094, 10.783], [8.093, 6.044, 13.159], [0.378, 6.584, 9.383], [1.302, 1.696, 9.617], [2.088, 3.343, 7.394], [1.479, 4.846, 11.107], [8.428, 9.643, 9.363], [4.689, 3.048, 9.148], [8.249, 2.83, 10.206], [7.497, 1.511, 12.334], [5.295, 6.881, 6.424], [3.994, 8.206, 15.11], [7.71, 0.662, 23.919], [7.382, 9.412, 22.105], [4.368, 5.818, 19.739], [4.589, 2.236, 19.797], [5.52, 5.901, 15.094], [10.151, 0.666, 23.868], [4.853, 9.418, 21.909], [8.094, 7.169, 15.487], [2.478, 4.317, 17.61], [1.02, 4.161, 22.394], [2.459, 4.16, 23.921], [4.9, 7.666, 23.868], [8.856, 5.912, 23.494], [4.612, 5.083, 17.934], [7.71, 4.161, 23.923], [2.133, 2.411, 22.106], [9.943, 2.346, 19.722], [8.308, 7.545, 17.61], [2.02, 2.387, 11.983], [7.41, 0.76, 18.645], [3.508, 0.481, 19.685], [2.46, 0.66, 23.92], [8.719, 9.682, 17.866], [6.098, 0.602, 20.337], [0.495, 1.127, 16.798], [7.382, 2.413, 22.107], [3.604, 5.911, 23.495], [3.605, 9.41, 23.494], [6.27, 4.163, 22.396], [3.752, 3.953, 20.204], [8.157, 5.673, 20.084], [10.033, 9.338, 19.759], [2.132, 9.412, 22.106], [0.762, 0.655, 20.18], [5.891, 7.601, 20.277], [3.5, 2.397, 17.889], [8.771, 0.616, 20.072], [9.386, 4.187, 20.073], [6.091, 10.251, 15.399], [6.377, 4.621, 20.232], [7.751, 5.659, 18.125], [1.917, 0.959, 18.328], [1.019, 0.662, 22.395], [8.856, 2.412, 23.496], [10.151, 4.167, 23.865], [10.105, 2.419, 21.91], [0.819, 7.826, 20.272], [7.711, 7.661, 23.92], [1.02, 7.662, 22.392], [8.855, 9.411, 23.495], [2.46, 7.66, 23.918], [10.104, 9.421, 21.909], [10.104, 5.92, 21.909], [4.869, 9.321, 19.705], [8.65, 7.665, 19.693], [1.063, 8.812, 15.3], [1.666, 7.411, 18.401], [2.132, 5.91, 22.106], [9.843, 2.806, 16.139], [6.27, 7.662, 22.394], [2.233, 5.624, 19.152], [6.269, 0.661, 22.394], [1.202, 2.833, 18.892], [7.383, 5.911, 22.108], [10.151, 7.667, 23.865], [3.566, 7.896, 19.113], [3.605, 2.411, 23.496], [4.855, 2.417, 21.912], [4.9, 4.166, 23.867], [4.901, 0.663, 23.866], [4.854, 5.92, 21.911], [2.209, 6.375, 16.688], [6.335, 4.181, 13.144], [6.134, 2.385, 18.512], [4.857, 1.246, 16.377], [10.282, 7.524, 17.465], [3.429, 3.736, 15.653], [10.46, 9.715, 16.682], [1.816, 7.233, 14.67], [3.346, 0.168, 16.682], [0.87, 3.924, 16.489], [9.734, 8.786, 12.158], [1.12, 9.514, 18.306], [6.393, 4.224, 17.737], [8.868, 10.023, 13.346], [2.753, 5.843, 14.02], [6.186, 0.456, 13.537], [8.791, 2.276, 17.918], [5.878, 7.945, 15.205], [4.738, 4.005, 14.331], [9.382, 1.943, 14.341], [5.724, 10.242, 18.056], [6.284, 7.921, 17.113], [5.969, 2.864, 16.095], [10.38, 6.358, 14.404]]}, "structure_after_r2SCAN": {"cell_angstrom": [10.5, 10.5, 29.0], "elements": "O Si O Si O O O Si Si Si Si O O O O O O O Si O O O O O O O O Si Si O O O Si Si Si Si O O O O O Si O Si Si O O Si O O O Si Si Si O O Si O O O O O O O O O O Si Si O O Si O O O Hf Hf O O O O Hf Hf O O Hf O O O Hf Hf O Hf O O O O O O Hf Hf Hf O Hf Hf O O O O O O O O O Hf Hf Hf O O O O Hf Hf O O O Hf O O Hf O Hf Hf O Hf O O O O Hf O O O O O O O U O O Mg U O O Mg O Mg O O Mg O U U O O O O O", "tags": "000111001000100001110011001000101100001100001110000111111100111110111110122111221122221221111121112222111211111111122221222222111121212122122222111111111111111111111111", "positions_angstrom": [[5.39, 8.342, 5.711], [2.246, 3.444, 5.795], [2.34, 6.485, 7.779], [2.059, 8.839, 11.447], [9.212, 5.224, 10.601], [5.45, 6.859, 12.298], [1.194, 2.421, 5.077], [0.856, 8.887, 6.293], [7.957, 4.482, 9.91], [4.861, 2.137, 6.409], [2.404, 6.354, 6.15], [0.125, 1.775, 7.402], [9.526, 9.356, 10.42], [1.341, 10.381, 5.856], [5.27, 7.155, 8.026], [6.27, 3.005, 6.421], [5.158, 4.375, 8.27], [3.309, 3.529, 9.913], [1.085, 1.355, 11.187], [8.496, 4.909, 15.265], [3.773, 2.955, 5.502], [7.704, 4.504, 8.305], [7.35, 0.326, 9.992], [3.695, 4.407, 12.322], [3.962, 6.274, 5.781], [1.108, 8.76, 7.891], [2.346, 8.115, 10.032], [6.443, 4.4, 7.274], [5.823, 9.786, 6.324], [7.312, 9.922, 5.736], [5.797, 9.354, 12.82], [1.628, 7.661, 5.555], [8.616, 6.317, 14.516], [6.642, 5.751, 12.245], [0.986, 2.712, 8.382], [5.941, 8.342, 8.882], [6.418, 5.698, 6.282], [5.719, 9.681, 7.953], [1.804, 10.426, 11.38], [0.927, 8.174, 12.366], [4.353, 1.982, 7.96], [0.433, 1.247, 5.899], [5.031, 0.62, 5.851], [8.786, 10.09, 6.288], [8.969, 1.199, 13.0], [5.174, 8.548, 10.279], [3.437, 8.56, 12.259], [1.553, 7.498, 8.792], [9.752, 8.802, 6.025], [9.444, 0.815, 5.436], [1.853, 4.984, 5.46], [2.583, 3.838, 11.335], [0.208, 5.173, 10.02], [4.986, 8.355, 11.849], [10.082, 1.429, 11.804], [4.469, 2.134, 14.043], [7.112, 1.756, 10.646], [5.634, 2.359, 10.252], [0.121, 3.906, 9.029], [8.699, 10.322, 7.904], [7.524, 8.285, 9.156], [6.754, 5.238, 10.716], [7.935, 6.399, 12.98], [0.331, 6.613, 9.329], [1.275, 1.708, 9.619], [2.088, 3.343, 7.394], [1.404, 4.93, 11.076], [8.393, 9.692, 9.378], [4.633, 3.069, 9.133], [8.141, 2.914, 10.251], [7.377, 1.523, 12.292], [5.295, 6.881, 6.424], [3.774, 8.529, 15.006], [7.285, 1.148, 23.678], [6.957, 9.898, 21.864], [4.006, 6.307, 19.499], [4.238, 2.679, 19.557], [5.297, 6.264, 15.017], [9.726, 1.153, 23.627], [4.428, 9.905, 21.668], [7.787, 7.566, 15.308], [2.162, 4.724, 17.485], [0.594, 4.648, 22.153], [2.034, 4.647, 23.68], [4.475, 8.153, 23.626], [8.43, 6.398, 23.253], [4.256, 5.557, 17.696], [7.285, 4.648, 23.682], [1.707, 2.898, 21.865], [9.578, 2.831, 19.498], [7.998, 8.001, 17.437], [1.957, 2.487, 11.967], [7.078, 1.24, 18.411], [3.13, 0.915, 19.475], [2.035, 1.147, 23.679], [8.363, 10.141, 17.671], [5.724, 1.049, 20.085], [0.159, 1.526, 16.595], [6.957, 2.9, 21.866], [3.179, 6.398, 23.254], [3.18, 9.897, 23.253], [5.844, 4.65, 22.154], [3.365, 4.397, 19.86], [7.794, 6.149, 19.889], [9.661, 9.832, 19.527], [1.707, 9.898, 21.865], [0.371, 1.12, 19.943], [5.495, 8.079, 20.033], [3.166, 2.78, 17.683], [8.385, 1.117, 19.86], [9.037, 4.674, 19.822], [5.741, 10.575, 15.198], [5.985, 5.112, 19.995], [7.416, 6.128, 17.928], [1.55, 1.39, 18.122], [0.593, 1.148, 22.154], [8.431, 2.899, 23.255], [9.726, 4.654, 23.624], [9.68, 2.906, 21.669], [0.428, 8.299, 20.03], [7.285, 8.148, 23.679], [0.594, 8.149, 22.151], [8.43, 9.898, 23.254], [2.034, 8.147, 23.677], [9.678, 9.908, 21.668], [9.678, 6.407, 21.668], [4.483, 9.797, 19.47], [8.29, 8.127, 19.489], [0.965, 9.152, 15.163], [1.304, 7.878, 18.196], [1.707, 6.397, 21.865], [9.573, 3.21, 15.95], [5.844, 8.148, 22.153], [1.863, 6.103, 18.969], [5.844, 1.148, 22.153], [0.858, 3.282, 18.688], [6.957, 6.398, 21.867], [9.726, 8.153, 23.624], [3.206, 8.373, 18.839], [3.18, 2.898, 23.255], [4.429, 2.904, 21.671], [4.475, 4.652, 23.626], [4.475, 1.15, 23.625], [4.428, 6.407, 21.67], [1.893, 6.753, 16.519], [6.208, 4.462, 13.147], [5.799, 2.867, 18.296], [4.485, 1.646, 16.17], [9.947, 7.995, 17.22], [3.15, 3.972, 15.483], [10.166, 10.102, 16.378], [1.648, 7.535, 14.544], [2.946, 0.604, 16.402], [0.612, 4.32, 16.279], [9.582, 8.792, 12.252], [0.764, 9.964, 18.086], [6.048, 4.706, 17.536], [8.936, 10.169, 13.452], [2.572, 6.08, 13.934], [5.825, 0.764, 13.357], [8.452, 2.725, 17.692], [5.65, 8.324, 15.041], [4.502, 4.396, 14.24], [9.138, 2.236, 14.218], [5.313, 10.777, 17.787], [5.993, 8.422, 16.948], [5.664, 3.309, 15.884], [10.104, 6.856, 14.276]]}, "run_times": ["melt and quench of 2 cells with the learned potential PET-MAD, 64 runs (168 atoms): 2,465 to 4,937 s each on 4 vCPUs (AMD EPYC, Intel Xeon).", "r²SCAN relaxation, 128 runs (168 atoms): 427 to 2,432 s each on 16 vCPUs (AMD EPYC, Intel Xeon).", "HSE06 single point, 4 runs (168 atoms): 837 to 1,033 s each on 16 vCPUs (AMD EPYC)."]}